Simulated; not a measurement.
{"formula": "Mg2IrAu", "space_group": "Fm-3m", "property": "optical response and colour of a metal", "method": {"name": "r²SCAN", "program": "dft", "known_error": "In our tests on 21 metals, its reflectance near 633 nm missed the measured one by 4 percentage points in the median, but by 19 to 28 in copper, TiN and AuAl₂, and in an earlier test by 38 in VN."}, "notes": ["The spectrum is that of independent particles, without local fields or spin–orbit coupling. The free electrons' damping isn't calculated, but taken as 0.1 eV. The transitions between bands are smeared by 0.1 eV, and their lifetimes, which would smooth peaks and dips, are left out.", "A reflectance is a flat surface's at normal incidence, and the colour is that of its mirror reflection in daylight. They and ε are means over polarisations. The film is free-standing and has that mean ε, and the sunlight is AM1.5G. The sphere is far smaller than the wavelength, and a value for a range is a mean over photon energy.", "r²SCAN puts the filled d bands of Au too high, so any transitions from them begin too low, in a true metal by some tenths of an eV.", "The lowest plasmon is taken as the first energy at which ε₁ rises through zero with an ε₂ under 2, or under 5 if that zero is sharp. The strongest peak of energy loss can lie far higher. Over 8 eV ε₁ often grazes zero, so the plasmon can be many eV wide, and another zero could have counted. Its energy hasn't been tested against measurement."], "structure": {"cell": {"a": 6.323}, "sites": [["Mg", "8c", 0.25, 0.25, 0.25], ["Ir", "4a", 0, 0, 0], ["Au", "4b", 0.5, 0.5, 0.5]], "relaxed_in": "r²SCAN", "starting_structure": "a calculated one from the Alexandria database"}, "values": {"unscreened_plasma_energy_of_free_electrons_eV": 6.73, "lowest_plasmon_eV": 14.9, "interband_onset_eV": null, "reflectance_percent": {"450 nm": 57, "550 nm": 64, "633 nm": 67, "650 nm": 68}, "permittivity_at_633_nm": {"ε1": -11, "ε2": 14}, "interband_ε2": {"0.5 eV": 50, "0.75 eV": 45, "1 eV": 27, "1.25 eV": 21, "1.5 eV": 18, "2 eV": 13, "3 eV": 9.6, "5 eV": 3.7}, "plasmonic_quality_−ε1/ε2_at_633_nm": 0.79, "colour_CIELAB": {"L*": 84, "a*": 1, "b*": 6, "C*": 7}, "sunlight_absorbed_by_an_opaque_piece_percent": 28, "daylight_through_a_10_nm_film_percent": 31, "absorption_of_a_small_sphere_in_water_um2_per_um3": {"400 to 700 nm": 21, "700 to 1350 nm": 3.7}, "mean_interband_ε2_from_800_to_2500_nm": 31}, "ground_state": {"method": "r²SCAN", "program": "dft", "energy_above_hull_meV_per_atom": 56, "magnetic_order": "none"}, "notes_on_the_results": {"notes": ["The mean ε₁ first rises through zero at 6.36 eV, but with an ε₂ of 3.3 that is too damped to count as a plasmon. With such a loss a zero counts only if its width is under a fifth of its energy, and this one's width is 4.53 eV. The lowest zero that is sharp, or has little loss, is the plasmon at 14.90 eV.", "The mean ε₂ of the transitions between bands is already over 1 at 0.3 eV, the lowest energy that is looked at, so no onset is given. A clear window, in which it stays under 1 just above the plasmon, is looked for only where the plasmon lies under 5 eV.", "Between 0.5 and 5 eV, a small sphere of it in water absorbs with its most prominent peak at 4.88 eV, where its cross-section for each volume is 116 μm² per μm³ and ε is −2.0 + 3.9i. The sphere's plasmon needs ε₁ near −3.5 and a small ε₂.", "The remaining notes are on the crystal's structure and ground state.", "The crystal lies 56 meV per atom above another structure of this formula, one from Alexandria in space group P4/mmm."]}, "run_times": {"this_property": ["r²SCAN single point with independent-particle optics (4 atoms, 1,024 k-points, 55 bands, k·p interpolation between the k-points): 23 s on 4 vCPUs (Intel Xeon)."]}}